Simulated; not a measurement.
{"formula": "Mo2NiP", "space_group": "C2/m", "property": "relaxed structure and formation energy", "method": {"name": "r²SCAN", "program": "dft", "known_error": "On compounds other than oxides and halides in our tests, it missed measured formation enthalpies by 0.06 eV per atom and volumes by 1.6% on average. Its competing phases and elements may have used any of our builds. Put on one zero, their energies agreed within 0.13 meV per atom in nine of ten, but about one magnetic run in fifty ended in another state."}, "notes": ["A learned potential took the relaxation's first steps, and DFT finished it. No distortion of lower symmetry was looked for, except any that an order of spins or orbitals brings, so the crystal may be unstable against one.", "The hull is built from a list of measured and predicted phases of these elements, in the same method. Most of those were relaxed by a learned potential and then loosely by DFT, which in a few left the potential's cell as it was.", "In our tests the cohesive energies of 22 transition metals missed by 0.4 eV per atom on average, and a compound carries its elements' errors in proportion.", "The states at the Fermi level are averaged over about 0.1 eV.", "A label such as Mo1 counts that element's sites, in the structure's order.", "The formation energy is relative to bcc Mo, ferromagnetic fcc Ni and black P (measured enthalpies usually start from red P or else from white P, which lies higher).", "Our list of phases has no other structure of this formula, so none was compared.", "The relaxed crystal is itself among the listed phases, one from the Materials Project."], "structure": {"cell": {"a": 11.261, "b": 8.484, "c": 4.767, "beta": 113.73}, "sites": [["Mo", "4e", 0.25, 0.25, 0], ["Mo", "4g", 0, 0.1607, 0], ["Mo", "4i", 0.1345, 0, 0.6303], ["Mo", "4i", 0.4211, 0, 0.1433], ["Ni", "8j", 0.1597, 0.3512, 0.4077], ["P", "4h", 0, 0.2529, 0.5], ["P", "4i", 0.2039, 0, 0.2078]], "relaxed_in": "r²SCAN", "before_relaxation": {"source": "a calculated one from the Materials Project", "space_group": "C2/m", "cell": {"a": 11.344, "b": 8.497, "c": 4.789, "beta": 113.42}, "sites": [["Mo", "4e", 0.25, 0.25, 0], ["Mo", "4g", 0, 0.1587, 0], ["Mo", "4i", 0.1361, 0, 0.6284], ["Mo", "4i", 0.4226, 0, 0.1449], ["Ni", "8j", 0.1629, 0.3495, 0.4096], ["P", "4h", 0, 0.2527, 0.5], ["P", "4i", 0.1992, 0, 0.1994]]}}, "values": {"formation_energy_eV_per_atom": -0.416, "energy_above_hull_meV_per_atom": 19, "cohesive_energy_eV_per_atom": 5.24, "band_gap_eV": 0.0, "states_at_fermi_level_per_eV_per_atom": 0.61, "unenhanced_sommerfeld_coefficient_mJ_per_K2_per_mol_of_atoms": 1.44, "density_g_per_cm3": 8.97, "volume_Å3_per_atom": 13.03, "magnetic_order": "none", "dimensions_of_bonding": 3, "is_polar": false, "nearest_neighbours_Å": {"Ni–P": 2.18, "Mo–P": 2.44}, "neighbours": {"Mo1": "4 P (2 at 2.48 and 2 at 2.86 Å), 4 Ni (2 at 2.67 and 2 at 2.73 Å) and 6 Mo (2 at 2.73, 2 at 2.76 and 2 at 2.92 Å)", "Mo2": "4 P at 2.51 Å, 2 Ni at 2.61 Å and 9 Mo at 2.73 to 3.17 Å", "Mo3": "4 P (1 at 2.44, 1 at 2.54 and 2 at 2.55 Å), 2 Ni at 2.71 Å and 8 Mo at 2.73 to 3.17 Å", "Mo4": "3 P (1 at 2.58 and 2 at 2.62 Å), 7 Mo (3 at 2.64 to 2.76 and 4 at 3.14 to 3.17 Å) and 6 Ni (2 at 2.72, 2 at 2.77 and 2 at 2.93 Å)", "Ni": "2 P at 2.18 and 2.25 Å (113° apart), 2 Ni at 2.52 and 2.53 Å and 7 Mo at 2.61 to 2.93 Å", "P1": "2 Ni at 2.18 Å (135° apart) and 8 Mo at 2.51 to 2.86 Å", "P2": "2 Ni at 2.25 Å and 7 Mo at 2.44 to 2.58 Å"}, "lowest_mixture_of_other_formulas": [{"formula": "MoNiP", "space_group": "P-62m", "share_of_atoms": 0.75, "formation_energy_eV_per_atom": -0.579, "structure_is_from": "the Materials Project"}, {"formula": "Mo", "share_of_atoms": 0.25}], "energy_above_that_mixture_meV_per_atom": 19}, "notes_on_the_results": {"notes": ["Through its 4 P, Mo1 shares edges with 6 Mo, and corners with 14 Mo (Mo–P–Mo 114 to 179°). Through their 4 P, Mo2 and Mo3 each share edges with 7 Mo, and corners with 12 Mo (Mo–P–Mo 76 to 147°). Through its 3 P, Mo4 shares edges with 3 Mo, and corners with 14 Mo (Mo–P–Mo 76 to 147°). That count leaves out Ni.", "No lower state came from starting with parallel or opposed spins."]}, "run_times": {"relaxation_and_ground_state": ["The learned potential PET-OMat, first guess at the structure, which DFT may not use (16 atoms): 9 s on 4 vCPUs (AMD EPYC).", "r²SCAN single point, 9 runs: from 16 s (16 atoms, 168 k-points, light settings) to 2.0 min (32 atoms, 84 k-points, spin-polarised, light settings) on 4 vCPUs, summing to 9.0 min.", "r²SCAN single point, 3 runs (16 atoms, 150 k-points, spin-polarised, light settings): 11 to 18 s each on 16 vCPUs, summing to 47 s.", "r²SCAN relaxation (16 atoms, 224 k-points, 6 steps): 4 s on one H100 GPU.", "r²SCAN single point with band energies (16 atoms, 256 k-points, bands at 303 k-points): 62 s on 4 vCPUs (Intel Xeon 6975P-C).", "Together these used 53 vCPU-minutes and 4 s of an H100."]}}